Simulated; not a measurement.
{"formula": "Y4Mg3Ir2", "space_group": "P2/m", "property": "relaxed structure and formation energy", "method": {"name": "r²SCAN", "program": "our DFT code", "known_error": "On alloys and other crystals with few anions or none in our tests, it missed measured formation enthalpies by 0.05 eV per atom and volumes by 1.5% on average. Its competing phases and elements may have used any of our builds. Put on one zero, their energies agreed within 0.13 meV per atom in nine of ten, but about one magnetic run in fifty ended in another state."}, "notes": ["A learned potential took the relaxation's first steps, and DFT finished it. No distortion of lower symmetry was looked for, except any that an order of spins or orbitals brings, so the crystal may be unstable against one.", "The values with spin–orbit coupling rest on a further run, with no atom moved. All the others leave it out. In our tests on six compounds, our DFT code and VASP differed by 0.01 eV per atom on average in the coupling's effect on the formation energy.", "The hull is built from a list of measured and predicted phases of these elements, in the same method. Most of those were relaxed by a learned potential and then loosely by DFT, which in a few left the potential's cell as it was.", "In our tests the cohesive energies of 22 transition metals missed by 0.4 eV per atom on average, and a compound carries its elements' errors in proportion.", "The states at the Fermi level are averaged over about 0.1 eV.", "A label such as Y1 counts that element's sites, in the structure's order.", "The formation energy is relative to hcp Y (ferromagnetic in r²SCAN, unlike the real metal; the moments lower that metal by about 40 meV per Y atom), hcp Mg and fcc Ir.", "Our list of phases has no other structure of this formula, so none was compared."], "structure": {"cell": {"a": 7.544, "b": 3.788, "c": 8.228, "beta": 106.68}, "sites": [["Y", "2m", 0.0778, 0, 0.7203], ["Y", "2m", 0.398, 0, 0.1694], ["Mg", "1b", 0, 0.5, 0], ["Mg", "2n", 0.3008, 0.5, 0.5159], ["Ir", "2n", 0.326, 0.5, 0.8774]], "relaxed_in": "r²SCAN", "before_relaxation": {"source": "a calculated one, made by putting other elements into a structure from the Materials Project or the Crystallography Open Database and relaxing it with the learned potential PET-OMat", "space_group": "P2/m", "cell": {"a": 7.564, "b": 3.802, "c": 8.228, "beta": 106.33}, "sites": [["Y", "2m", 0.0765, 0, 0.719], ["Y", "2m", 0.3963, 0, 0.1679], ["Mg", "1b", 0, 0.5, 0], ["Mg", "2n", 0.3011, 0.5, 0.5181], ["Ir", "2n", 0.3253, 0.5, 0.8789]]}}, "values": {"formation_energy_eV_per_atom": -0.49, "energy_above_hull_meV_per_atom": 42, "cohesive_energy_eV_per_atom": 4.47, "band_gap_eV": 0.0, "states_at_fermi_level_per_eV_per_atom": 0.71, "unenhanced_sommerfeld_coefficient_mJ_per_K2_per_mol_of_atoms": 1.68, "density_g_per_cm3": 5.99, "volume_Å3_per_atom": 25.02, "magnetic_order": "none", "formation_energy_with_spin_orbit_eV_per_atom": -0.479, "band_gap_with_spin_orbit_eV": 0.0, "states_at_fermi_level_with_spin_orbit_per_eV_per_atom": 0.71, "dimensions_of_bonding": 3, "is_polar": false, "nearest_neighbours_Å": {"Y–Ir": 2.72, "Mg–Ir": 2.91}, "neighbours": {"Y1": "2 Ir at 2.72 Å (88° apart), 6 Mg (2 at 3.16, 2 at 3.30 and 2 at 3.51 Å) and 1 Y at 3.47 Å", "Y2": "4 Ir (2 at 2.92 and 2 at 2.98 Å), 6 Mg (4 at 3.48 and 2 at 3.67 Å) and 1 Y at 3.55 Å", "Mg1": "2 Ir at 2.91 Å and 8 Y (4 at 3.16 and 4 at 3.48 Å)", "Mg2": "1 Ir at 2.93 Å, 1 Mg at 3.09 Å and 8 Y at 3.30 to 3.67 Å", "Ir": "6 Y (2 at 2.72, 2 at 2.92 and 2 at 2.98 Å), 1 Ir at 2.81 Å and 2 Mg at 2.91 and 2.93 Å"}, "lowest_mixture_of_other_formulas": [{"formula": "Y7Ir3", "space_group": "Pnma", "share_of_atoms": 0.421, "formation_energy_eV_per_atom": -0.713, "structure_is_by_analogy": true}, {"formula": "Y6Mg23Ir", "space_group": "Fm-3m", "share_of_atoms": 0.324, "formation_energy_eV_per_atom": -0.154, "structure_is_by_analogy": true}, {"formula": "YMgIr", "space_group": "Pnma", "share_of_atoms": 0.256, "formation_energy_eV_per_atom": -0.714, "structure_is_from": "OQMD"}], "energy_above_that_mixture_meV_per_atom": 42}, "notes_on_the_results": {"notes": ["No lower state came from starting with parallel or opposed spins."]}, "run_times": {"relaxation_and_ground_state": ["The learned potential PET-MAD, first guess at the structure, which DFT may not use (9 atoms): 13 s on 4 vCPUs (AMD EPYC).", "Our DFT code, r²SCAN single point, 2 runs (9 atoms): 10 s (144 k-points, light settings) and 15 s (36 k-points, spin-polarised) on 4 vCPUs (AMD EPYC).", "Our DFT code, r²SCAN single point, 9 runs: from 6 s (9 atoms, 384 k-points) to 13 s (18 atoms, 72 k-points, spin-polarised, light settings) on 16 vCPUs (AMD EPYC), summing to 81 s.", "Our DFT code, r²SCAN relaxation (9 atoms, 168 k-points, 6 steps): 14 s on 16 vCPUs (AMD EPYC).", "Our DFT code, r²SCAN single point with band energies (9 atoms, 210 k-points, bands at 288 k-points): 10 s on 16 vCPUs (AMD EPYC).", "Our DFT code, r²SCAN single point with density of states (9 atoms, 80 k-points, 640-point k-mesh for the density of states): 8 s on 16 vCPUs (AMD EPYC).", "Our DFT code, r²SCAN+SOC single point with density of states (9 atoms, 80 k-points, 640-point k-mesh for the density of states): 28 s on 16 vCPUs (AMD EPYC).", "Together these used 40 vCPU-minutes."]}}